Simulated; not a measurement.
{"formula": "VNi3Ga2", "space_group": "P4/mmm", "property": "orbital make-up of the electronic states", "method": {"name": "r²SCAN, with Löwdin's projections of the states", "program": "our DFT code", "known_error": "In our tests on 61 crystals, our DFT code and VASP agreed within 0.05 eV on a centre and 1 point on a share nine times in ten, but another choice of orbitals often changes a share by 10 to 60% of itself, and typically moves a centre by 0.1 eV, or by 0.3 for an early metal's d and 0.7 for a metal's p."}, "notes": ["Our DFT code projects the states on free atoms' orbitals, made orthogonal by Löwdin's method, and our own script averages over energy, so counts and shares are approximate.", "A shell's centre is the mean energy of the middle 80% of its filled states, over all its element's atoms, and its marks are the means around their 10% and 90% points. Its count includes its share of the bonds, so a formally empty shell has one too.", "Energies are from the Fermi level, and states are counted down to −12 eV, or −17 for V 3d, Ga 4s and Ga 4p. A shell may have gaps between its marks, so its centre is a mean and needn't be a level. Weight in a distant band can pull a mark far out, and the centre too.", "Densities of states are of both spins, and are converged to about 5%, except beside narrow peaks and in dips. Those at the Fermi level are averaged over about 0.1 eV, so beside a steep edge they take in its tail.", "The rest of the states lies in shells that aren't named, such as most elements' outer s, or in no orbital, as between the atoms. Most metals' empty p shells aren't projected on, so their neighbours' counts and shares take in part of that weight.", "The remaining notes are on the crystal's structure and ground state.", "r²SCAN can give a metal moments that are too large, or that the real one lacks, and can choose the wrong order."], "structure": {"cell": {"a": 2.786, "c": 9.275}, "sites": [["V", "1a", 0, 0, 0], ["Ni", "1d", 0.5, 0.5, 0.5], ["Ni", "2h", 0.5, 0.5, 0.1748], ["Ga", "2g", 0, 0, 0.335]], "relaxed_in": "r²SCAN", "starting_structure": "a calculated one from the Alexandria database"}, "values": {"filled_shells": {"V 3d": {"electrons_per_atom": 3.9, "centre_eV": -2.1, "lower_mark_eV": -4.2, "upper_mark_eV": -0.3}, "Ni 3d": {"electrons_per_atom": 8.9, "centre_eV": -2.39, "lower_mark_eV": -4.0, "upper_mark_eV": -1.1}, "Ga 4s": {"electrons_per_atom": 1.1, "centre_eV": -7.89, "lower_mark_eV": -11.0, "upper_mark_eV": -4.0}, "Ga 4p": {"electrons_per_atom": 2.5, "centre_eV": -4.74, "lower_mark_eV": -9.2, "upper_mark_eV": -1.4}}, "states_at_the_fermi_level_per_eV_per_atom": 0.58, "mean_states_per_eV_per_atom_in_ranges_from_the_fermi_level": {"−1.5 to 0 eV": 0.73, "−0.3 to 0 eV": 0.59, "0 to 0.3 eV": 0.54, "0 to 1.5 eV": 0.62}, "shares_at_the_fermi_level_percent": {"Ni 3d": 49, "V 3d": 31, "Ga 4p": 12, "Ga 4s": 2, "the rest": 6}, "states_at_the_fermi_level_per_eV_per_atom_of_its_element": {"V 3d": 1.08, "Ni 3d": 0.57, "Ga 4s": 0.039, "Ga 4p": 0.21}}, "ground_state": {"method": "r²SCAN", "program": "our DFT code", "energy_above_hull_meV_per_atom": 56, "magnetic_order": "antiferromagnetic"}, "notes_on_the_results": {"notes": ["Within 1.5 eV of the Fermi level the density of states, per eV and atom and averaged over about 0.1 eV, is highest (1.08) at the lower end of that range. Within 1.5 eV of the Fermi level it is lowest (0.50) at +0.25 eV."]}, "run_times": {"this_property": ["Our DFT code, r²SCAN single point with density of states (12 atoms, 507 k-points, 2,116-point k-mesh for the density of states, spin-polarised): 33 s on 16 vCPUs (AMD EPYC)."]}}